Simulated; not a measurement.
{"formula": "AgCrS2", "space_group": "R3m", "property": "surface energy and band edges", "of": {"face": "(1 0 -1 10)", "terminations": ["Ag, with S at 0.35 Å and Cr at 0.91 Å beneath it as cut", "S, with Cr at 0.47 Å beneath it as cut"]}, "method": {"name": "r²SCAN on a slab", "program": "dft"}, "notes": ["The cut breaks 9.3 Ag–S (2.41 to 2.71 Å), 4.6 Cr–S (2.39 to 2.45 Å) and 2.3 Ag–Cr (3.13 Å) bonds per nm², for the two new faces together.", "The slab's two sides differ, so its energy and stress are their means, and any pair of numbers is in the order of the terminations.", "The slab is bare and stoichiometric. A learned potential (PET-OMat) chose its cut.", "The remaining notes are on the crystal's structure and ground state.", "A real form can lie above another if it is made at high pressure or temperature. DFT can also misrank two forms, as r²SCAN puts rutile above anatase, and hcp Co above bcc.", "r²SCAN can choose the wrong magnetic order, or give one to a crystal that really has none."], "caution": "Some of these results are doubtful; see the notes after them.", "structure": {"cell": {"a": 3.529, "c": 20.387}, "sites": [["Ag", "3a", 0, 0, 0], ["Cr", "3a", 0, 0, 0.1537], ["S", "3a", 0, 0, 0.4206], ["S", "3a", 0, 0, 0.8816]], "relaxed_in": "r²SCAN", "starting_structure": "a measured one from the Crystallography Open Database", "slab": {"atoms": 80, "thickness_A": 17.0, "surface_cell": {"a": 3.53, "b": 24.49, "gamma": 90.0}}}, "values": {"mean_surface_energy_J_per_m2": null, "ionisation_energy_eV": null, "electron_affinity_eV": null}, "ground_state": {"method": "r²SCAN", "program": "dft", "energy_above_hull_meV_per_atom": 13, "magnetic_order": "antiferromagnetic"}, "notes_on_the_results": {"notes": ["As cut, the slab has an electric field inside, from a polar cut or from charge that passes between its sides, and it wasn't relaxed. Another termination of this face needn't have one. Such a field tilts a slab's levels, and makes its energy depend on its thickness. So its figures are unreliable, and none is given as a value.", "The remaining notes are on the crystal's structure and ground state.", "The crystal lies 13 meV per atom above another structure of this formula, one built by analogy with a form of AuCrS₂, in space group R-3m.", "Without a U, the gap in r²SCAN of a compound with moments on an open d shell can be several times too narrow."], "on_the_method": {"known_error": "None applies, since it gives no value."}}, "run_times": {"this_property": ["The learned potential PET-OMat, first guess at the structure, which DFT may not use (8 atoms): 12 s on 4 vCPUs (AMD EPYC).", "The learned potential PET-OMat, screening and relaxations of candidate slabs, 5 runs (at most 96 atoms): from 33 s (1 face) to 3.9 min (12 faces) on 16 vCPUs, summing to 11 min.", "r²SCAN single point, 25 runs (spin-polarised): from 12 s (16 atoms, 60 k-points) to 8.3 min (80 atoms, 48 k-points, cell with vacuum) on 16 vCPUs, summing to 62 min.", "r²SCAN single point, 6 runs (spin-polarised): from 20 s (8 atoms, 96 k-points) to 55 s (16 atoms, 24 k-points, cell with vacuum) on 4 vCPUs (AMD EPYC), summing to 2.8 min.", "r²SCAN relaxation in a fixed cell, 6 runs (spin-polarised, cell with vacuum): from 17 s (16 atoms, 15 k-points, 4 steps) to 16 min (80 atoms, 22 k-points, 9 steps) on 16 vCPUs (AMD EPYC), summing to 28 min.", "HSE06 single point with band energies (8 atoms, 64 k-points, bands at 4 k-points, spin-polarised): 32 s on 16 vCPUs (AMD EPYC).", "r²SCAN single point with band energies (8 atoms, 64 k-points, bands at 1 k-point, spin-polarised): 7 s on 4 vCPUs (AMD EPYC).", "r²SCAN single point with band energies (80 atoms, 48 k-points, bands at 16 k-points, spin-polarised, cell with vacuum): 11 min on 16 vCPUs (AMD EPYC).", "HSE06 single point (16 atoms, 24 k-points, spin-polarised, cell with vacuum): 15 min on 16 vCPUs (AMD EPYC).", "HSE06 single point (56 atoms, 6 k-points, spin-polarised, cell with vacuum): 97 min on 32 vCPUs (AMD EPYC).", "Together these used 86 vCPU-hours.", "These runs were for 8 cuts of its faces together."]}}